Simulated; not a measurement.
{"formula": "RuS3Cl8", "space_group": "P-1", "property": "Bader charges", "method": {"name": "r²SCAN+rVV10, with Bader's analysis of the density", "program": "our DFT code", "known_error": "In our tests on over 100 crystals, our DFT code's and VASP's mean charges of an element differed by 0.01 e in the median, and by about 0.3 e at most, in perchlorates, where our DFT code's match a calculation with all the electrons."}, "notes": ["Sites are numbered by element in the order of the structure's list, and are given only where an element's atoms differ by 0.05 e or more.", "A Bader charge is not an oxidation state: in a salt it's usually smaller, and in an alloy it also counts how the atoms share the space.", "Our own script averages the atoms' charges, and gives any maximum of the density on a bond between two like atoms of a non-metal or metalloid to those atoms.", "The remaining notes are on the crystal's structure and ground state.", "In a crystal of molecules, the gap in r²SCAN+rVV10 was typically 35 to 45% narrower than by G₀W₀ in our tests."], "structure": {"cell": {"a": 7.679, "b": 7.937, "c": 10.717, "alpha": 104.33, "beta": 98.06, "gamma": 108.21}, "sites": [["Ru", "2i", 0.1142, 0.1618, 0.17], ["S", "2i", 0.0246, 0.3831, 0.2832], ["S", "2i", 0.3273, 0.3466, 0.0892], ["S", "2i", 0.333, 0.2042, 0.3451], ["Cl", "2i", 0.0361, 0.5785, 0.1864], ["Cl", "2i", 0.1218, 0.8733, 0.0282], ["Cl", "2i", 0.142, 0.0382, 0.7694], ["Cl", "2i", 0.2157, 0.5552, 0.4604], ["Cl", "2i", 0.2253, 0.0876, 0.4832], ["Cl", "2i", 0.4977, 0.0526, 0.2912], ["Cl", "2i", 0.4736, 0.7623, 0.964], ["Cl", "2i", 0.5084, 0.5758, 0.2436]], "relaxed_in": "r²SCAN+rVV10", "starting_structure": "a calculated one from the Materials Project"}, "values": {"mean_charges_e": {"Ru": 0.86, "S": 0.44, "Cl": -0.27}, "charges_of_unlike_sites_e": {"Cl1": -0.18, "Cl2": -0.48, "Cl3": -0.52, "Cl4": -0.22, "Cl5": -0.19, "Cl6": -0.18, "Cl7": -0.19, "Cl8": -0.21}, "mean_basin_volumes_Å3": {"Ru": 13.5, "S": 18.1, "Cl": 27.7}}, "ground_state": {"method": "r²SCAN+rVV10", "program": "our DFT code", "energy_above_hull_meV_per_atom": 0, "magnetic_order": "none"}, "run_times": {"this_property": ["Our DFT code, r²SCAN+rVV10 single point with Bader charges (24 atoms, 75 k-points): 24 s on 16 vCPUs (AMD EPYC)."]}}